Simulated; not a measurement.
{"formula": "V3OF5", "space_group": "C2/m", "property": "orbital make-up of the electronic states", "method": {"name": "r²SCAN+U (U = 1 eV on V), with Löwdin's projections of the states", "program": "our DFT code", "known_error": "In our tests on eleven compounds of Cr to Ni, VASP's U, which acts on other orbitals than our DFT code's, gave the d states 1 to 9 points more of the valence edge, in one made the lowest empty state another band's, and moved the d states' centre up by up to 0.4 eV and the anion's p down by up to 0.6 in the five where those were compared, while another choice of orbitals often changes a share by 10 to 60% of itself."}, "notes": ["Our DFT code projects the states on free atoms' orbitals, made orthogonal by Löwdin's method, and our own script averages over energy, so counts and shares are approximate.", "A shell's centre is the mean energy of the middle 80% of its filled states, over all its element's atoms, and its marks are the means around their 10% and 90% points. Its count includes its share of the bonds, so a formally empty shell has one too.", "What a shell has below the lowest energy that is counted, as in the 2s bands of N, O and F, is left out, so its count can be short.", "Energies are from the valence-band top, and states are counted down to −12 eV. A shell may have gaps between its marks, so its centre is a mean and needn't be a level. Weight in a distant band can pull a mark far out, and the centre too.", "The U lowers the filled states of the shell that it acts on and raises the empty ones, so these figures depend on its size.", "The shares of the highest filled and the lowest empty state are means over any states that are degenerate with them. Those within 0.3 eV can differ, since a flatter band nearby can outweigh that state.", "The rest of the states lies in shells that aren't named, such as most elements' outer s, or in no orbital, as between the atoms. Most metals' empty p shells aren't projected on, so their neighbours' counts and shares take in part of that weight.", "The remaining notes are on the crystal's structure and ground state.", "In our tests on five chlorides and bromides, the gap in r²SCAN with a U was up to 1.5 eV too narrow. We have tested no fluoride, whose gap may be several eV too narrow.", "r²SCAN+U can choose the wrong magnetic order, or give one to a crystal that really has none."], "caution": "The crystal's structure or ground state is in some doubt; see the notes after the results.", "values": {"filled_shells": {"V 3d": {"electrons_per_atom": 3.3, "centre_eV": -1.57, "lower_mark_eV": -7.2, "upper_mark_eV": -0.2}, "O 2p": {"electrons_per_atom": 5.0, "centre_eV": -4.08, "lower_mark_eV": -5.6, "upper_mark_eV": -3.2}, "F 2p": {"electrons_per_atom": 5.7, "centre_eV": -7.05, "lower_mark_eV": -8.2, "upper_mark_eV": -5.9}}, "shares_within_0.3_eV_of_the_valence_band_top_percent": {"V 3d": 93, "F 2p": 6}, "shares_within_0.3_eV_of_the_conduction_band_bottom_percent": {"V 3d": 79, "O 2p": 15, "F 2p": 4, "the rest": 2}, "shares_of_the_highest_filled_state_percent": {"V 3d": 95, "F 2p": 5}, "shares_of_the_lowest_empty_state_percent": {"V 3d": 81, "O 2p": 13, "F 2p": 4, "the rest": 2}}, "structure": {"cell": {"a": 9.179, "b": 6.804, "c": 7.313, "beta": 110.74}, "sites": [["V", "2a", 0, 0, 0], ["V", "2c", 0, 0, 0.5], ["V", "4i", 0.3153, 0, 0.3382], ["V", "4i", 0.3353, 0, 0.8309], ["O", "4i", 0.0964, 0, 0.2937], ["F", "4g", 0, 0.3013, 0], ["F", "4i", 0.2324, 0, 0.0368], ["F", "4i", 0.4457, 0, 0.6336], ["F", "8j", 0.1681, 0.1999, 0.663]], "relaxed_in": "r²SCAN+U (U = 1 eV on V)", "starting_structure": "a calculated one from the Alexandria database"}, "ground_state": {"method": "r²SCAN+U", "program": "our DFT code", "energy_above_hull_meV_per_atom": 31, "magnetic_order": "antiferromagnetic"}, "notes_on_the_results": {"notes": ["The remaining notes are on the crystal's structure and ground state.", "The electrons with a U may settle in several states, and this is the lowest that a search found in this cell."]}, "run_times": {"this_property": ["Our DFT code, r²SCAN+U single point with density of states (36 atoms, 90 k-points, 528-point k-mesh for the density of states, spin-polarised): 6.2 min on 16 vCPUs (AMD EPYC)."]}}